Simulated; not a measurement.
{"formula": "CuInO2", "space_group": "R-3m", "property": "the phonon spectrum, its stability, and the vibrational entropy and zero-point energy", "method": {"name": "harmonic phonons, starting from the crystal as relaxed in r²SCAN", "program": "dft", "settings": {"functional": "PBEsol"}, "run_in": "PBEsol", "as_run": ["The crystal was first relaxed again in that method, from 13.67 to 13.63 Å³ per atom.", "The LO–TO splitting is from Born charges and ε∞ found by perturbation theory with PBEsol."], "by_quantity": ["standard entropy: PBEsol, harmonic, at 298 K, on the crystal relaxed again in that", "heat capacity: PBEsol, harmonic, at constant volume, at 298 K, on the crystal relaxed again in that", "highest phonon at Γ without LO–TO splitting: PBEsol, harmonic, on the crystal relaxed again in that"], "in_general": "Force constants come from frozen waves, after relaxing the crystal again if the functional is another, and the LO–TO splitting from Born charges. Anharmonicity is left out, so a structure that heat keeps stable can have imaginary modes. Soft modes depend strongly on the cell, and therefore on the functional. Nine in ten simple crystals' entropies lie within 6% of measured ones (76 tests; CRC Handbook; Robie and Hemingway, 1995). The DFT code gives the forces and Born charges. Our own scripts find the force constants and frequencies at the calculated wavevectors. phonopy interpolates between them, and the scripts sum over its modes."}, "notes": ["Harmonic phonons with PBEsol, by frozen waves at 8 distinct wavevectors, interpolated by phonopy from a superlattice that is at least 13 Å across. The crystal was first relaxed again in that method, from 13.67 to 13.63 Å³ per atom. The LO–TO splitting is from Born charges and ε∞ found by perturbation theory with PBEsol.", "Dispersion: every mode's frequency in cm⁻¹ along three lines from Γ, in the reciprocal axes of the conventional cell, up to the wave that doubles the primitive cell. A point with * is interpolated. At ζ = 0 the modes have the field of a long wave along that line."], "structure": {"cell": {"a": 3.307, "c": 17.317}, "sites": [["Cu", "3a", 0, 0, 0], ["In", "3b", 0, 0, 0.5], ["O", "6c", 0, 0, 0.1056]], "relaxed_in": "r²SCAN", "starting_structure": "a measured one from the Crystallography Open Database"}, "values": {"has_no_imaginary_phonon_by_PBEsol": true, "lowest_optical_phonon_at_Γ_(negative_if_imaginary)_by_PBEsol_in_cm⁻¹": 125, "highest_phonon_at_Γ_without_the_LO_shift_by_PBEsol_in_cm⁻¹": 655, "lowest_phonon_among_the_waves_that_double_the_cell_(negative_if_imaginary)_by_PBEsol_in_cm⁻¹": 37, "most_imaginary_phonon_(negative_or_0_if_there_is_none)_by_PBEsol_in_cm⁻¹": 0, "top_of_the_phonon_spectrum_by_PBEsol_in_cm⁻¹": 708, "mean_phonon_frequency_by_PBEsol_in_cm⁻¹": 305, "ratio_of_the_lowest_phonon_gap's_upper_edge_to_its_lower_(1_if_there_is_no_gap)_by_PBEsol": 1.11, "zero-point_energy_by_PBEsol_in_meV_per_atom": 56.6, "vibrational_entropy_at_298_K_by_PBEsol_in_J/(K·mol_of_atoms)": 24.6, "harmonic_heat_capacity_at_298_K_by_PBEsol_in_J/(K·mol_of_atoms)": 20.2}, "notes_on_the_results": {"notes": ["Structure in PBEsol: {\"group\": \"R-3m\", \"cell\": {\"a\": 3.308, \"c\": 17.26}, \"sites\": [[\"Cu\", \"3a\", 0, 0, 0], [\"In\", \"3b\", 0, 0, 0.5], [\"O\", \"6c\", 0, 0, 0.1054]]} Neighbours: Cu has 2 O at 1.82 Å (180° apart). In has 6 O at 2.18 Å [InO₆ octahedron, angles 81 to 99°]. O has 1 Cu at 1.82 Å and 3 In at 2.18 Å. The shortest Cu–Cu distance is 3.31 Å, In–In 3.31 Å and Cu–In 3.45 Å.", "Stability: no mode is imaginary at the wavevectors that were calculated, and the interpolation finds none between them, though it can miss a weak instability to a uniform strain.", "At Γ the optical modes are at 125 (×2), 265, 337 (×2), 371 (×2), 617 and 655 cm⁻¹. That is without the field of a longitudinal wave, with which the highest is 698 cm⁻¹. The whole spectrum's top is 708 cm⁻¹.", "On the zone's boundary, where a wave doubles the cell, the lowest mode at each point is 37 cm⁻¹ at q = (0, 0, 3/2), 39 cm⁻¹ at q = (0, 1/2, 1) and 73 cm⁻¹ at q = (1/2, 0, 1/2). The softest has 80% of its kinetic energy on In and 20% on O, and moves the atoms mostly perpendicular to c. Here q is in the reciprocal axes of the conventional cell.", "Branches, with each element's share of their kinetic energy: 6 from 0 to 282 cm⁻¹ (46% In, 46% Cu); 4 from 314 to 470 cm⁻¹ (94% O); 2 from 583 to 708 cm⁻¹ (90% O). The widest gap between them spans 113 cm⁻¹. The lowest gap runs from 282 to 314 cm⁻¹, and the frequency of its upper edge is 1.11 times that of its lower edge.", "The mean frequency is 305 cm⁻¹. By element it is 158 for Cu, 166 for In and 447 for O. At 298 K the root-mean-square displacement along one axis, averaged over all directions, is 0.119 Å for Cu, 0.079 Å for In and 0.084 Å for O.", "The zero-point energy is 56.6 meV per atom, and the vibrational free energy, with it, is 19 meV per atom at 298 K, −84 at 600 K and −278 at 1000 K. At 298 K the entropy is 24.6 and the heat capacity at constant volume 20.2 J/(K·mol of atoms), which is 81% of 3R. These leave out anharmonicity and thermal expansion.", "Along (ζ, 0, 0), ζ = 0: 0 (×3), 125, 128, 265, 337 (×2), 371, 468, 617, 655; ζ = 3/8*: 71, 84, 85, 127, 201, 241, 338, 401, 406, 464, 616, 629; ζ = 3/4: 77, 85, 105, 124, 168, 233, 348, 384, 384, 446, 596, 674; ζ = 9/8*: 55, 71, 110, 114, 135, 241, 329, 376, 383, 395, 622, 692; ζ = 3/2: 39, 93, 106, 136, 174, 281, 314, 417, 432, 442, 586, 655.", "Along (ζ, ζ, 0), ζ = 0: as above; ζ = 1/6*: 59, 81, 86, 133, 190, 227, 357, 366, 407, 467, 621, 629; ζ = 1/4: 72, 80, 96, 155, 213, 225, 377, 384, 414, 459, 612, 629; ζ = 1/3*: 61, 85, 105, 163, 210, 236, 384, 396, 413, 454, 598, 641; ζ = 1/2: 39, 93, 106, 136, 174, 281, 314, 417, 432, 442, 586, 655.", "Along (0, 0, ζ), ζ = 0: 0 (×3), 125 (×2), 282, 337 (×2), 371 (×2), 655, 698; ζ = 3/8*: 12 (×2), 52, 123 (×2), 277, 338 (×2), 370 (×2), 654, 700; ζ = 3/4*: 23 (×2), 102, 115 (×2), 262, 341 (×2), 369 (×2), 650, 704; ζ = 9/8*: 33 (×2), 108 (×2), 147, 238, 343 (×2), 368 (×2), 647, 707; ζ = 3/2: 37 (×2), 104 (×2), 172, 220, 344 (×2), 367 (×2), 646, 708."]}, "run_times": {"this_calculation": ["PBEsol single point, 9 runs (4 atoms): from 2 s (196 k-points) to 44 s (1,600 k-points) on 4 vCPUs (Intel Xeon), summing to 3.5 min.", "PBEsol single point, 27 runs: from 9 s (8 atoms, 800 k-points) to 65 s (16 atoms, 400 k-points) on 16 vCPUs, summing to 9.9 min.", "PBEsol relaxation (4 atoms, 432 k-points, 5 steps): 10 s on 4 vCPUs (Intel Xeon).", "PBEsol single point with band energies, 2 runs (4 atoms, 500 k-points): 2 s (bands at 27 k-points) and 8 s (bands at 214 k-points) on 4 vCPUs (Intel Xeon).", "PBEsol DFPT permittivity and Born charges with their ground state (4 atoms, 864 k-points, 864-point k-mesh for the field's response in a reduced basis): 99 s on 4 vCPUs (Intel Xeon).", "phonopy, phonon spectrum and thermal properties from given force constants (4 atoms): 3 s on 4 vCPUs (AMD EPYC).", "phonopy, phonon dispersion from given force constants (4 atoms): 2 s on 4 vCPUs (AMD EPYC).", "Together these used 3.0 vCPU-hours."]}}